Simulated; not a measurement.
{"step": "CH2CHCH2O* → CHCHCH2O* + H*", "face": "Co(0001)", "about": "Part of a network of reactions for the thermal atomic layer deposition of Co on itself. The slab was cut from the crystal at rev-vdW-DF2's lattice (a = 2.478, c = 4.003 Å), and is 6.0 Å thick, with its lowest 50% of atoms held. It's a magnet in rev-vdW-DF2, with up to 1.7 μB on an atom, and the learned potentials that proposed its structures take no spin. In rev-vdW-DF2's tests of this slab with Cl, CO and an adatom, a finer k-mesh than the energies' moved an energy of adsorption by up to 0.02 eV (1.2%), a wider cell (where the site was the same) by 0.01 eV (0.7%), and more held layers by 0.02 eV (0.9%), where the percentages are of those energies' mean size. r²SCAN+rVV10 makes the clean slab a stronger magnet than rev-vdW-DF2 does (1.80 μB an atom against 1.67), and can stand apart on it: counted from CH₄ and H₂, it puts a C atom 0.67 eV higher, against at most 0.13 on the pure metals without spin.", "method": "Plane-wave PAW DFT in our DFT code. rev-vdW-DF2 made the structures and vibrations, from starts that learned potentials proposed, and r²SCAN+rVV10, optB88-vdW and RPBE are single points on those structures. optB88-vdW is close kin to rev-vdW-DF2, so their agreement shows little, and RPBE has no dispersion, so it binds large fragments too weakly. A star marks what is adsorbed. Each fragment is alone in its cell on a clean face, where a film that grows is crowded and rough. Energies are electronic, with no zero-point energy unless they say so. The slab is Co64, with its lowest 32 atoms held, in a cell of 0.85 nm² by 22.5 Å, with a dipole correction. Its k-mesh is 2×2 shifted for structures and 3×3 shifted for energies, which are extrapolated from a Gaussian smearing of 0.2 eV. Each energy had a search for lower electronic states. rev-vdW-DF2's also tested for a magnet, and the other methods have spin only where it found one. Wavenumbers are with the slab held still, so by the reduced mass the stretch of a bond to one of its atoms is too low, by up to about half where that atom is much the lighter. Reactants and products are each at their lowest found, and apart, from runs that aren't among those timed here. Atoms count as bonded within 1.22 times the sum of their covalent radii plus 0.1 Å, and hollows of different stacking aren't told apart.", "search": "The learned potential PET-MAD began 18 scans and 40 guesses with the bonds half made, and refined the lowest, which it also tried at 24 other places. Another learned potential climbed from 32 copies of the lowest tops. DFT tried 3 of the lowest paths, and a lower one may exist. Moves between sites and conformers are taken to be faster than the step. One calculator jumped between all these structures, which is the likely cause of any warning on its trajectory's energy.", "known_errors": ["Against 15 barriers of small molecules on Ru, Rh, Ir and NiAl, derived from measurements (three are those of functionals that match molecular beams, one of them RPBE), the mean absolute error was 0.41 eV (46% of the mean size) in rev-vdW-DF2, 0.50 (55%) in r²SCAN+rVV10, 0.35 (39%) in optB88-vdW and 0.16 (18%) in RPBE. On average rev-vdW-DF2 put the 7 from the gas 0.56 eV (77%) too low, the 5 splittings on the surface 0.29 eV (31%) too low and the 3 recombinations 0.28 eV (22%) too high. In rev-vdW-DF2, 29 differences between them of over 0.2 eV (0.87 on average) were 58% off, and 86% had the right sign. So rev-vdW-DF2 missed our pass mark (0.2 eV and 25%, with differences under 50% off and 85% right in sign). RPBE met it. Trends between faces are barely tested. No measured case had a halogen, a precursor or a large ligand, or was on Mo or a silicide.", "A random 162 steps were searched again on PET-MAD alone, about three times as hard and from another seed. In rev-vdW-DF2 its top was over 0.1 eV lower (about 14% of a typical barrier) in 24, and that much higher in 11. Only 10 of the lower ones were converged saddles that lead to the products, and those were at most 0.5 eV lower.", "As a test of the program alone, VASP made r²SCAN+rVV10 single points on the same structures for 1099 steps of smaller fragments without spin. Its barriers differed from our DFT code's by a mean 0.004 eV (0.6% of their mean size), and by at most 0.03."], "outcome": "The top is a saddle that was converged on DFT's forces, with a negative curvature along its mode. DFT relaxations from its two sides gave the structures before and after it. Those could stop at 0.05 eV/Å, so either may be a shelf and no true minimum.", "top_above_the_reactants_eV": {"rev-vdW-DF2": 0.56, "r²SCAN+rVV10": 0.84, "optB88-vdW": 0.63, "RPBE": 0.68, "range": "0.28 eV, 41% of their mean size (0.28 eV without RPBE)"}, "reaction_energy_eV": {"rev-vdW-DF2": 0.05, "r²SCAN+rVV10": 0.24, "optB88-vdW": 0.11, "RPBE": 0.14, "range": "0.19 eV, 141% of their mean size (0.19 eV without RPBE)", "signs": "agree"}, "rates": {"about": "By transition-state theory, at kT/h over the highest in free energy of the top and the two sides, with no tunnelling, diffusion or count of equivalent paths. Where two fragments meet, a constant is per site, and is to be multiplied by both coverages. The adsorbate's atoms vibrate harmonically on a rigid slab, with imaginary modes and those under 50 cm⁻¹ raised to that, which understates the entropy of what is loosely bound.", "°C": [200, 300, 400], "forward": {"rev-vdW-DF2_zero_point_change_to_the_top_eV": -0.16, "rev-vdW-DF2_prefactor_over_the_top_at_300_°C_per_s": "7.7e+12", "log10_rate_constant_per_s": {"rev-vdW-DF2": [8.5, 9.4, 9.9], "r²SCAN+rVV10": [5.6, 6.9, 7.9], "optB88-vdW": [7.8, 8.8, 9.4], "RPBE": [7.3, 8.3, 9.1], "range": [2.9, 2.5, 2.0], "range_without_RPBE": [2.9, 2.5, 2.0]}}, "backward": {"rev-vdW-DF2_zero_point_change_to_the_top_eV": -0.03, "rev-vdW-DF2_prefactor_over_the_top_at_300_°C_per_s": "1.3e+13", "log10_rate_constant_per_s": {"rev-vdW-DF2": [7.9, 8.9, 9.6], "r²SCAN+rVV10": [7.0, 8.1, 8.9], "optB88-vdW": [7.8, 8.8, 9.5], "RPBE": [7.6, 8.6, 9.3], "range": [0.9, 0.8, 0.7], "range_without_RPBE": [0.9, 0.8, 0.7]}}}, "in_rev-vdW-DF2": {"apart": {"CH2CHCH2O*": "C to 3 Co; C to 1 Co; O to 3 Co", "CHCHCH2O*": "C to 3 Co; H to 1 Co; C to 1 Co; O to 2 Co", "H*": "H to 3 Co"}, "along_the_path": {"before": {"eV_against_the_top_on_the_structures_mesh": -0.52, "parting_C1–H3_Å": 1.13, "bonded": "C to 3 Co; C to 1 Co; O to 2 Co"}, "top": {"eV_against_the_top_on_the_structures_mesh": 0.0, "parting_C1–H3_Å": 1.69, "bonded": "C to 3 Co; H to 1 Co; C to 1 Co; O to 2 Co"}, "after": {"eV_against_the_top_on_the_structures_mesh": -0.49, "parting_C1–H3_Å": 2.83, "bonded": "C to 3 Co; H to 1 Co; H to 3 Co; C to 1 Co; O to 2 Co"}}, "at_the_top": {"bonds_to_the_slab_Å": {"C1–Co(s)": [1.91, 1.99, 2.1], "H3–Co(s)": [1.52], "C4–Co(s)": [2.08], "O9–Co(s)": [1.94, 1.97]}, "own_bonds_Å": {"C1–H2": 1.15, "C1–C4": 1.43, "C4–H5": 1.1, "C4–C6": 1.51, "C6–H7": 1.11, "C6–H8": 1.1, "C6–O9": 1.45}, "bader_charge_e": -1.04, "bader_charges_e": {"C1": -0.39, "H2": 0.02, "H3": -0.07, "C4": -0.11, "H5": 0.03, "C6": 0.47, "H7": 0.03, "H8": 0.02, "O9": -1.05}, "work_function_eV": {"clean": 5.21, "with_it": 4.45}, "d_band_centre_of_the_bonded_atoms_when_clean_eV": -1.39, "moment_of_the_cell_μB": {"clean": 106.89, "with_it": 105.33}, "largest_move_of_a_slab_atom_Å": 0.11, "wavenumbers_cm-1": "763i 120 149 260 290 307 341 373 480 499 591 760 824 886 917 982 1134 1187 1207 1302 1345 1423 1818 2463 2899 2964 3008", "structure_Å": "C1 0.00 0.00 1.42; H2 -0.15 1.07 1.81; H3 -1.48 -0.79 1.58; C4 1.06 -0.68 2.11; H5 1.72 -0.03 2.71; C6 1.04 -2.12 2.56; H7 0.07 -2.36 3.04; H8 1.84 -2.29 3.29; O9 1.22 -3.06 1.48; Co(s) -1.22 -0.61 0.10; Co(s) 1.35 -0.53 0.06; Co(s) 0.04 1.57 0.02; Co(s) 0.01 -2.80 -0.01; Co(s) 2.55 -2.74 0.06"}}, "run_times": ["a search for a fragment's poses with the learned potential PET-MAD (73 atoms): 523 s on 16 vCPUs (AMD EPYC).", "a search for a step's saddles with the learned potential PET-MAD (73 atoms): 372 s on 16 vCPUs (AMD EPYC).", "rev-vdW-DF2 search for a saddle and its ends in our DFT code, with the learned potential PET-MAD choosing the steps, 2 runs (73 atoms): 499 to 1,590 s each on 16 vCPUs (AMD EPYC, Intel Xeon).", "rev-vdW-DF2 relaxation of a slab in our DFT code (64 atoms): 82 s on 16 vCPUs (Intel Xeon).", "rev-vdW-DF2 single point on a slab in our DFT code, with a search for lower electronic states, 3 runs (64 to 73 atoms): 138 to 294 s each on 16 vCPUs (AMD EPYC, Intel Xeon).", "r²SCAN+rVV10 single point on a slab in our DFT code, with a search for lower electronic states, 2 runs (64 to 73 atoms): 241 to 290 s each on 16 vCPUs (AMD EPYC).", "optB88-vdW single point on a slab in our DFT code, with a search for lower electronic states, 2 runs (64 to 73 atoms): 168 to 277 s each on 16 vCPUs (AMD EPYC, Intel Xeon).", "RPBE single point on a slab in our DFT code, with a search for lower electronic states, 2 runs (64 to 73 atoms): 124 to 173 s each on 16 vCPUs (AMD EPYC).", "searches for saddles and their ends with a learned potential, and not DFT (73 atoms): 13 s on one shared H100.", "rev-vdW-DF2 force constants of an adsorbate by finite differences in our DFT code, 2 runs (73 atoms): 851 to 1,028 s each on 16 vCPUs (AMD EPYC, Intel Xeon)."]}